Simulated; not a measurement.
{"formula": "Cs2Hg2GeBr4", "space_group": "I4/mmm", "property": "refractive index and optical absorption", "method": {"name": "r²SCAN+rVV10 by independent particles, moved to HSE06's gap, without excitons, local fields, phonons or spin–orbit coupling", "program": "dft", "known_error": "In our tests on 54 crystals with direct gaps over 1.2 eV, it missed the refractive index measured below the gap by 3% on average, while Abbe numbers were about a quarter too high, and absorption near the edge was often only half the measured."}, "notes": ["If p, d or f levels of Hg form a band edge, spin–orbit coupling mixes them, which can shrink the spread between polarisations.", "If this is a halide perovskite, its gap with the coupling is far too narrow: in our tests by 0.5 eV with germanium, and in static cubic cells by 1.1 to 2.1 with tin and 1.5 with lead.", "Coordinates of k are in the reciprocal axes of the conventional cell.", "The remaining notes are on the crystal's structure and ground state.", "With spin–orbit coupling a gap in r²SCAN+rVV10 is usually too narrow, so it needn't be nearer the real one than the gap without."], "caution": "Some of these results are doubtful; see the notes after them.", "structure": {"cell": {"a": 8.408, "c": 8.385}, "sites": [["Cs", "4d", 0, 0.5, 0.25], ["Hg", "4e", 0, 0, 0.329], ["Ge", "2a", 0, 0, 0], ["Br", "8h", 0.2332, 0.2332, 0]], "relaxed_in": "r²SCAN+rVV10", "starting_structure": "a calculated one from the Alexandria database"}, "values": {"refractive_index_at_long_wavelengths": 3.86, "electronic_permittivity": 19.2, "refractive_index_at_589_nm": 2.14, "refractive_index_at_589_nm_by_polarisation": {"across c": 2.57, "along c": 1.26}, "birefringence_at_long_wavelengths": 4.427, "birefringence_at_589_nm": 1.305, "abbe_number": null, "onset_of_direct_absorption_at_1_per_μm_eV": 0.61, "onset_above_band_gap_eV": 0.37, "onset_of_direct_absorption_at_10_per_μm_eV": 0.63, "direct_absorption_at_589_nm_per_μm": 18, "efficiency_of_an_ideal_solar_cell_0.5_μm_thick_by_direct_absorption_percent": 2.3}, "ground_state": {"method": "r²SCAN+rVV10", "program": "dft", "energy_above_hull_meV_per_atom": 33, "magnetic_order": "none"}, "notes_on_the_results": {"notes": ["Every transition is moved up by 0.05 eV, which makes the least direct gap 0.61 eV, as in HSE06. The band gap in HSE06 is 0.24 eV, and without phonons nothing is absorbed between the two.", "The transition across r²SCAN+rVV10's least direct gap, at the zone-boundary point k = (0.5, 0, 0.5), is allowed: its Kane energy 2|p|²/m is 6.07 eV, as a mean over polarisations (0.02 across c and 18 along c).", "Some polarisation reaches 1 per μm at 0.61 eV, and at 1.90 eV all of them do, a spread of 1.29 eV. By axis, it is first reached at 1.90 eV across c and 0.61 eV along c.", "Up to 8 eV, the mean ε₂, smoothed by 0.1 eV, has peaks of 45 at 0.7 eV, 2.5 at 2.1 eV, 4.7 at 3.7 eV and 4.5 at 5.4 eV.", "Light of 589 nm lies above the direct gap, so the index there is the real part of a complex one, which we haven't tested and which can change fast with the wavelength. The mean index rises by 0.0156 from 656 to 486 nm, for an Abbe number of 72.5, which doesn't count, since the crystal absorbs at or near those wavelengths.", "The mean indices, the absorption, its onsets and the efficiency are from n and k averaged over the three principal polarisations, whose permittivities are the eigenvalues of the complex tensor. The electronic permittivity is the mean of those eigenvalues in the static limit, and so needn't be the mean index squared. At 589 nm the three polarisations have indices of 1.26, 2.57 and 2.57, and coefficients 4πk/λ of 41, 5.8 and 5.8 per μm. Where the polarisations differ much, a real film or powder can be far from their mean, depending on its grains' size and orientation. Strong transitions at lower photon energies push at least one polarisation's ε₁ near or below zero there. Local fields and those transitions' lifetimes would move and weaken that resonance, so the values at this wavelength are only rough.", "Sunlight (AM1.5G) offers 69.0 mA/cm² above the band gap of 0.24 eV, of which a film 500 nm thick on a mirror, with no reflection at its front, absorbs 61.7 by direct transitions. With only the radiative loss of a perfect absorber with that gap, a film's efficiency would be 2.3%.", "Where absorption is strong near so narrow a direct gap, a small error in that gap changes the index greatly, even at long wavelengths. So the index, the permittivity and any birefringence may be far off.", "Spin–orbit coupling, which is left out, narrows the least direct gap by 0.09 eV, and may move the onsets by as much. A solar cell's efficiency could be far from this one.", "The onsets share the error of HSE06's gap. In our tests on 27 semiconductors to which it gave under 1 eV, HSE06 missed the measured gap by 0.2 eV on average.", "The remaining notes are on the crystal's structure and ground state.", "In r²SCAN+rVV10, a gap as narrow as this crystal's is often half the real one, or less."]}, "run_times": {"this_property": ["HSE06 single point with band energies, 2 runs (9 atoms, 4×4×4 k-mesh): 20 s (bands at 1 k-point) and 26 s (bands at 6 k-points) on 16 vCPUs (Intel Xeon).", "r²SCAN+rVV10 single point with independent-particle optics (9 atoms, 5×5×5 k-mesh, 102 bands, k·p interpolation between the k-points): 68 s on 4 vCPUs (Intel Xeon).", "r²SCAN+rVV10 single point with independent-particle optics (9 atoms, 5×5×5 k-mesh, 1 k-point for the optics, 16 empty bands): 29 s on 4 vCPUs (Intel Xeon).", "Together these used 19 vCPU-minutes."]}}